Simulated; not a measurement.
{"material": "amorphous Ta₂O₅", "defect": "Si in place of Ta", "method": "These results are calculated by density functional theory, in the hybrid HSE06 unless a key names another functional. The film is modelled by 6 periodic cells, with no surface, which were chosen from 8 for a low energy and a wide gap. First the learned potential PET-MAD-S 1.6 quenched them from the melt at about 70 K/ps, with springs to keep hot anions from pairing. r²SCAN then aged each by keeping whichever of over 100 local disturbances lowered it, and r²SCAN+rVV10 relaxed it to zero stress. Plain r²SCAN then relaxed its atoms once more. Each site is a random Ta atom of a cell. The film only relaxes about the defect, and isn't melted or annealed with it, so an impurity that was there during growth may be bonded otherwise. Our plane-wave PAW DFT code relaxed each charge at fixed volume and spin, first in r²SCAN (500 eV) from distorted starts and from the neighbouring charges' structures, and then in HSE06 (450 eV) from the best of those, at Γ. Spin–orbit coupling and zero-point motion are left out. Charged cells have Kumagai and Oba's correction, and vertical levels that of Gake et al., both in our own code, with the film's dielectric constants from perturbation theory in r²SCAN, at Γ in one to three of its cells.", "known_error": "In our tests, mostly on vacancies, H and main-group guests in oxides and nitrides, a site's thermodynamic level in HSE06 moved by 0.05 eV in VASP at the same structures (root mean square), by 0.2 in a cell four times as large, and by 0.2 with 60% more starts, which moved a mean of six sites by 0.1. Most hardly moved, and a few by 1 eV or more. Those starts moved HSE06's vertical levels by 0.4 eV, and formation energies in both HSE06 and r²SCAN by 0.2, apart from two sites in Si₃N₄. Where we compared them, HSE06's gaps of such cells lay from about 1.5 eV under measured ones (SiO₂ and AlN) to about 1 over (Nb₂O₅), so whether a level near an edge is in a real film's gap isn't settled.", "check_against_measurements": "In HSE06, eleven vertical levels in amorphous oxides were 0.9 eV from measured absorption, photoemission and detrapping energies (root mean square), which misses our bar of 0.6, though an absorption also has the attraction that these leave out. The error in a change was 1.2 eV, against 2.1 for predicting none. HSE06's thermodynamic levels in two silicate glasses failed against redox potentials in melts: under 80% of pairs were in order, and changes were worse than predicting none. A melt compensates each charge and these cells don't, and the errors follow the defect's charge, by about 1 eV for each unit.", "definitions": "A level is the Fermi level at which two relaxed charges are equal in energy, whatever barrier lies between them. A vertical level keeps the atoms of its first charge, and has no attraction between electron and hole. Each method's edges are its own highest filled and lowest empty levels of the same cell with nothing added. They can be tail states, and they and the film's own traps can lie on the miscoordinated atoms that a fast quench leaves. U is the level at which a charge gains an electron less that at which it loses one. It is given only at sites where every carrier is on or beside the defect, and the spin on the Si changes in both steps with no bond between anions made or broken, so its mean needn't be the difference of the mean levels. A carrier counts as spread if under about half of it lies in a sphere of 15 atoms' volume. So small a cell can't hold a shallow, hydrogen-like state. A state with no unpaired electron is spin-restricted. Each method has its own state of each charge, which is the lowest that it found, except that one with a spread carrier has to be 0.7 eV lower to count, and one with a carrier trapped elsewhere 0.5 eV. Charges that weren't tried can be lower, as the film itself can trap further carriers. A bond is any contact within 0.45 Å of the covalent radii's sum that no third atom bridges at over 80°. Formation energies have the Fermi level at the method's own valence edge, and exchange atoms with Si and bcc Ta. They leave out what the glass itself gained, where undoing the defect shows a gain. If the Si held all the change, its formal valence would be the charge plus 5. An atom's spin or share is that in its Voronoi cell.", "charges_tried": ["0", "−1", "−2", "−3"], "site": "6 of 6", "place_angstrom": [5.55, 5.86, 4.2], "bonds_of_the_Ta_that_was_there_in_r2scan": "O at 1.93, O at 1.96, O at 1.98, O at 1.99, O at 2.01, O at 2.05 Å", "the_host_cells_atoms_by_number_of_bonds_in_r2scan": {"O": {"2": 54, "3": 21}, "Ta": {"4": 1, "5": 9, "6": 18, "7": 2}}, "structure_before_relaxing_made_from_the_r2scan_host": {"lattice_angstrom": [[11.771, -0.259, -0.158], [-0.258, 11.714, 0.072], [-0.147, 0.063, 10.835]], "positions_angstrom": {"O1": [6.88, 5.65, 2.78], "O2": [3.8, 0.93, 8.19], "O3": [10.75, 1.14, 3.87], "O4": [6.19, 8.53, 7.12], "O5": [8.62, 11.17, 3.33], "O6": [0.07, 5.25, 7.31], "O7": [11.25, 5.93, 4.68], "O8": [5.7, 2.17, 9.89], "O9": [7.59, 6.25, 7.73], "O10": [4.79, 5.9, 7.98], "O11": [0.36, 3.97, 9.86], "O12": [8.88, 4.71, 0.42], "O13": [8.34, 9.63, 6.53], "O14": [4.68, 4.22, 3.54], "O15": [10.03, 8.7, 3.91], "O16": [6.92, 3.32, 1.42], "O17": [3.72, 3.0, 0.75], "O18": [0.02, 7.33, 10.18], "O19": [7.99, 8.76, 2.0], "O20": [2.47, 4.02, 6.28], "O21": [2.38, 10.32, 9.46], "O22": [5.54, 10.63, 3.24], "O23": [1.29, 1.76, 7.26], "O24": [2.24, 11.01, 6.67], "O25": [1.93, 5.25, 3.95], "O26": [4.18, 1.75, 5.39], "O27": [5.2, 10.63, 8.81], "O28": [0.22, 9.36, 5.98], "O29": [8.71, 3.28, 3.51], "O30": [5.91, 9.42, 0.52], "O31": [2.63, 3.12, 8.89], "O32": [11.24, 0.87, 9.79], "O33": [4.19, 6.58, 5.5], "O34": [7.0, 7.18, 4.82], "O35": [10.67, 11.43, 1.7], "O36": [6.95, 1.12, 4.34], "O37": [3.32, 9.97, 1.47], "O38": [2.08, 2.46, 3.25], "O39": [4.24, 0.28, 0.14], "O40": [1.94, 1.11, 10.06], "O41": [7.75, 3.27, 7.35], "O42": [1.88, 0.48, 1.67], "O43": [-0.07, 3.37, 5.35], "O44": [5.27, 11.01, 6.23], "O45": [9.28, 1.61, 5.73], "O46": [8.77, 1.92, 9.84], "O47": [9.37, 9.86, 0.3], "O48": [9.12, 7.62, 10.1], "O49": [10.74, 8.2, 1.55], "O50": [4.25, 6.86, 3.08], "O51": [7.81, 0.35, 7.66], "O52": [9.7, 5.87, 2.59], "O53": [6.9, 6.97, 10.6], "O54": [10.74, 9.3, 8.57], "O55": [1.86, 6.74, 6.01], "O56": [1.03, 7.52, 3.08], "O57": [8.87, 1.57, 1.63], "O58": [0.51, 10.06, 0.28], "O59": [6.21, 4.84, 5.71], "O60": [0.43, 10.75, 3.52], "O61": [9.99, 5.4, 8.98], "O62": [2.64, 8.86, 4.65], "O63": [4.86, 3.24, 7.58], "O64": [4.79, 1.31, 2.74], "O65": [1.16, 0.84, 4.98], "O66": [9.68, 7.58, 6.49], "O67": [11.65, 2.16, 1.5], "O68": [6.76, 0.35, 0.83], "O69": [10.55, 11.29, 6.5], "O70": [6.91, 4.48, 9.39], "O71": [3.49, 8.67, 7.61], "O72": [2.02, 6.32, 8.67], "O73": [3.15, 11.3, 4.21], "O74": [10.78, 2.15, 7.67], "O75": [7.52, 9.66, 9.23], "Ta76": [7.51, 8.73, 10.9], "Ta77": [8.28, 4.61, 2.24], "Ta78": [7.33, 2.0, 0.21], "Ta79": [9.51, 9.79, 2.37], "Ta80": [8.82, 1.89, 7.7], "Ta81": [6.67, 10.31, 7.66], "Ta82": [0.74, 2.27, 9.05], "Ta83": [7.74, 7.66, 6.42], "Ta84": [3.79, 2.84, 2.63], "Ta85": [1.61, 10.39, 4.97], "Ta86": [8.26, 5.8, 9.72], "Ta87": [5.14, 0.19, 4.53], "Ta88": [2.67, 7.04, 4.08], "Ta89": [10.46, 1.18, 0.57], "Ta90": [0.7, 1.01, 3.05], "Ta91": [11.39, 1.3, 5.82], "Ta92": [3.27, 2.45, 6.86], "Ta93": [0.82, 4.99, 5.5], "Ta94": [3.26, 6.86, 7.36], "Ta95": [0.15, 5.69, 9.08], "Ta96": [8.71, 1.35, 3.82], "Ta97": [3.45, 10.6, 8.03], "Ta98": [10.39, 9.36, 6.75], "Ta99": [3.81, 2.0, 9.96], "Ta100": [5.1, 10.8, 1.44], "Ta101": [10.8, 8.6, 10.43], "Ta102": [10.94, 7.14, 3.25], "Ta103": [6.14, 4.61, 7.6], "Ta104": [2.13, 10.98, 0.42], "Si105": [5.55, 5.86, 4.2]}}, "gap_in_hse06_ev": 4.88, "gap_in_r2scan_ev": 3.79, "levels": [{"charges": "0/−1", "above_valence_edge_in_hse06_ev": 1.68, "below_conduction_edge_in_hse06_ev": 3.2, "above_valence_edge_in_r2scan_ev": 1.0, "notes_on_hse06": ["Here a carrier lies mainly on the film's atoms beyond the defect's first neighbours at charge 0, in a trap that the film has anyway or that the defect made."]}, {"charges": "−1/−2", "above_valence_edge_in_hse06_ev": 4.73, "below_conduction_edge_in_hse06_ev": 0.15, "above_valence_edge_in_r2scan_ev": 3.88, "notes_on_hse06": ["Here a carrier lies mainly on the film's atoms beyond the defect's first neighbours at charge −2, in a trap that the film has anyway or that the defect made."]}, {"charges": "−2/−3", "above_valence_edge_in_hse06_ev": 5.06, "below_conduction_edge_in_hse06_ev": -0.18, "above_valence_edge_in_r2scan_ev": 4.21, "notes_on_hse06": ["Here it lies above the conduction edge, so charge −3 is at best metastable.", "Here a carrier lies mainly on the film's atoms beyond the defect's first neighbours at charge −2, in a trap that the film has anyway or that the defect made."]}], "vertical_levels": [{"from_charge": "−3", "to_charge": "−2", "above_valence_edge_in_hse06_ev": 1.69, "below_conduction_edge_in_hse06_ev": 3.19}], "states_in_hse06": [{"charge": "0", "unpaired_electrons": 1, "carriers": "some trapped elsewhere in the film", "lowest_of_the_charges_tried_at_fermi_levels": "below 1.68 eV", "formation_energy_in_r2scan_ev": 2.9, "bonds_of_the_added_Si": "O at 1.59, O at 1.62, O at 1.64, O at 1.64 Å", "atoms_with_most_spin": [{"atom": "O56", "spin": 0.75, "from_the_added_atom_angstrom": 5.4, "bonds": "Ta at 1.95, Ta at 2.18 Å"}, {"atom": "O7", "spin": 0.22, "from_the_added_atom_angstrom": 5.9, "bonds": "Ta at 1.92, Ta at 1.97 Å"}], "other_minima": [{"uncorrected_energy_over_this_in_hse06_ev": 0.14, "unpaired_electrons": 1}, {"uncorrected_energy_over_this_in_hse06_ev": 0.84, "unpaired_electrons": 1}, {"uncorrected_energy_over_this_in_hse06_ev": 1.35, "unpaired_electrons": 1, "carriers": "on or beside the defect"}, {"uncorrected_energy_over_this_in_hse06_ev": 1.59, "unpaired_electrons": 1, "carriers": "on or beside the defect"}], "unpaired_electrons_tried_in_either_method": [1], "starts": {"HSE06": 5, "r²SCAN": 14}, "largest_force_ev_per_angstrom": 0.013, "relaxed_positions_of_atoms_that_moved_over_0.15_angstrom": {"O1": [6.64, 5.63, 3.05], "O4": [6.59, 8.47, 6.61], "O5": [8.53, 11.34, 3.29], "O6": [0.17, 5.4, 7.4], "O7": [11.29, 6.05, 4.79], "O8": [5.65, 2.32, 9.9], "O9": [7.76, 6.18, 7.73], "O12": [8.57, 4.52, 0.44], "O13": [8.72, 9.62, 6.6], "O14": [4.64, 4.06, 3.58], "O15": [9.92, 9.0, 3.95], "O16": [6.67, 3.31, 1.56], "O19": [7.86, 8.87, 1.98], "O20": [2.47, 3.88, 6.12], "O22": [5.68, 10.69, 3.11], "O24": [2.47, 10.9, 6.6], "O27": [5.29, 10.52, 8.5], "O28": [0.3, 9.54, 6.13], "O30": [5.95, 9.56, 0.36], "O33": [4.4, 6.58, 4.17], "O34": [8.72, 6.94, 4.84], "O36": [6.92, 1.31, 4.25], "O43": [-0.05, 3.49, 5.47], "O44": [5.68, 10.99, 5.97], "O49": [10.55, 8.21, 1.74], "O50": [2.86, 7.1, 1.8], "O51": [7.97, 0.23, 7.66], "O52": [9.43, 5.89, 2.48], "O54": [10.95, 9.53, 8.94], "O55": [2.26, 6.52, 6.2], "O56": [0.48, 7.38, 3.28], "O57": [8.86, 1.76, 1.61], "O58": [0.65, 9.84, 0.59], "O59": [6.16, 5.09, 5.56], "O61": [9.95, 5.25, 9.16], "O62": [2.42, 8.7, 4.41], "O63": [4.91, 3.3, 7.38], "O64": [4.72, 1.21, 2.63], "O66": [10.09, 7.68, 7.16], "O68": [6.79, 0.51, 0.72], "O69": [10.66, 11.47, 6.78], "O70": [6.79, 4.55, 9.29], "O71": [3.49, 8.66, 7.79], "O72": [2.02, 6.31, 9.04], "O73": [3.26, 11.15, 4.23], "O75": [7.5, 9.41, 9.06], "Ta77": [8.01, 4.61, 2.31], "Ta78": [7.3, 2.2, 0.2], "Ta79": [9.36, 9.88, 2.37], "Ta81": [6.82, 10.19, 7.42], "Ta83": [8.33, 7.58, 6.49], "Ta88": [2.61, 6.99, 3.5], "Ta94": [3.19, 6.85, 7.74], "Ta98": [10.63, 9.58, 7.12], "Ta100": [5.18, 10.9, 1.34], "Ta101": [10.81, 8.57, 10.66], "Ta102": [10.34, 7.14, 3.53], "Ta103": [6.2, 4.64, 7.45], "Si105": [5.44, 5.38, 4.13]}}, {"charge": "−1", "unpaired_electrons": 0, "lowest_of_the_charges_tried_at_fermi_levels": "above 1.68 eV and below 4.73 eV", "formation_energy_in_r2scan_ev": 3.9, "correction_included_in_hse06_ev": 0.23, "bonds_of_the_added_Si": "O at 1.59, O at 1.63, O at 1.65, O at 1.65 Å", "other_minima": [{"uncorrected_energy_over_this_in_hse06_ev": 0.75, "unpaired_electrons": 0}, {"uncorrected_energy_over_this_in_hse06_ev": 1.02, "unpaired_electrons": 0}], "unpaired_electrons_tried_in_either_method": [0], "starts": {"HSE06": 6, "r²SCAN": 14}, "largest_force_ev_per_angstrom": 0.035, "relaxed_positions_of_atoms_that_moved_over_0.15_angstrom": {"O1": [6.67, 5.63, 3.08], "O4": [6.59, 8.48, 6.61], "O5": [8.55, 11.31, 3.32], "O6": [0.22, 5.3, 7.49], "O7": [11.21, 5.95, 4.92], "O9": [7.74, 6.17, 7.69], "O12": [8.63, 4.71, 0.48], "O13": [8.73, 9.63, 6.59], "O14": [4.66, 4.05, 3.52], "O15": [10.02, 8.98, 3.92], "O16": [6.81, 3.33, 1.53], "O18": [-0.08, 7.28, 10.32], "O19": [7.84, 8.86, 1.97], "O20": [2.51, 3.88, 6.13], "O22": [5.67, 10.68, 3.12], "O24": [2.52, 10.88, 6.59], "O25": [1.77, 5.28, 3.91], "O27": [5.3, 10.53, 8.47], "O28": [0.34, 9.52, 6.12], "O30": [5.92, 9.55, 0.34], "O33": [4.35, 6.54, 4.17], "O34": [8.7, 6.99, 4.83], "O36": [6.94, 1.32, 4.23], "O43": [-0.02, 3.45, 5.49], "O44": [5.72, 11.02, 5.95], "O49": [10.48, 8.2, 1.67], "O50": [2.93, 6.96, 1.75], "O51": [7.98, 0.25, 7.65], "O54": [10.96, 9.54, 8.92], "O55": [2.2, 6.52, 6.27], "O56": [0.58, 7.51, 3.25], "O58": [0.62, 9.88, 0.58], "O59": [6.12, 5.05, 5.56], "O60": [0.62, 10.75, 3.47], "O61": [9.95, 5.26, 9.15], "O62": [2.57, 8.7, 4.42], "O63": [4.92, 3.29, 7.43], "O64": [4.74, 1.22, 2.62], "O66": [10.11, 7.67, 7.14], "O69": [10.68, 11.45, 6.78], "O71": [3.49, 8.64, 7.84], "O72": [2.02, 6.31, 9.1], "O73": [3.28, 11.19, 4.22], "O75": [7.49, 9.47, 9.05], "Ta77": [8.11, 4.68, 2.35], "Ta79": [9.36, 9.84, 2.37], "Ta81": [6.83, 10.19, 7.39], "Ta83": [8.34, 7.58, 6.47], "Ta85": [1.74, 10.25, 4.9], "Ta88": [2.54, 6.99, 3.42], "Ta94": [3.18, 6.83, 7.78], "Ta95": [0.09, 5.64, 9.26], "Ta98": [10.65, 9.56, 7.1], "Ta101": [10.79, 8.57, 10.64], "Ta102": [10.58, 7.14, 3.54], "Ta103": [6.2, 4.64, 7.45], "Si105": [5.43, 5.38, 4.12]}}, {"charge": "−2", "unpaired_electrons": 1, "carriers": "some trapped elsewhere in the film", "lowest_of_the_charges_tried_at_fermi_levels": "above 4.73 eV", "formation_energy_in_r2scan_ev": 7.78, "correction_included_in_hse06_ev": 0.55, "bonds_of_the_added_Si": "O at 1.59, O at 1.62, O at 1.65, O at 1.65 Å", "atoms_with_most_spin": [{"atom": "Ta80", "spin": 0.62, "from_the_added_atom_angstrom": 6.2, "bonds": "O at 1.84, O at 1.92, O at 2.01, O at 2.09, O at 2.23 Å"}], "other_minima": [{"uncorrected_energy_over_this_in_hse06_ev": 0.82, "unpaired_electrons": 1}, {"uncorrected_energy_over_this_in_hse06_ev": 0.9, "unpaired_electrons": 1}], "unpaired_electrons_tried_in_either_method": [1], "starts": {"HSE06": 4, "r²SCAN": 12}, "largest_force_ev_per_angstrom": 0.045, "relaxed_positions_of_atoms_that_moved_over_0.15_angstrom": {"O1": [6.66, 5.65, 3.06], "O4": [6.6, 8.48, 6.59], "O6": [0.22, 5.32, 7.48], "O7": [11.25, 5.99, 4.92], "O9": [7.76, 6.17, 7.69], "O12": [8.67, 4.7, 0.5], "O13": [8.73, 9.63, 6.59], "O14": [4.64, 4.07, 3.49], "O15": [10.03, 8.98, 3.92], "O16": [6.81, 3.35, 1.53], "O18": [-0.07, 7.3, 10.31], "O19": [7.83, 8.89, 1.97], "O20": [2.52, 3.88, 6.11], "O22": [5.65, 10.67, 3.12], "O24": [2.52, 10.85, 6.58], "O25": [1.78, 5.3, 3.9], "O27": [5.3, 10.54, 8.47], "O28": [0.33, 9.53, 6.1], "O30": [5.9, 9.52, 0.34], "O33": [4.33, 6.57, 4.12], "O34": [8.7, 6.98, 4.84], "O36": [6.92, 1.31, 4.21], "O43": [0.0, 3.48, 5.48], "O44": [5.71, 11.01, 5.95], "O49": [10.47, 8.22, 1.65], "O50": [2.92, 6.96, 1.69], "O51": [7.99, 0.21, 7.68], "O54": [10.96, 9.56, 8.91], "O55": [2.25, 6.5, 6.28], "O56": [0.57, 7.5, 3.18], "O58": [0.61, 9.89, 0.56], "O59": [6.08, 5.08, 5.54], "O60": [0.59, 10.77, 3.46], "O61": [9.97, 5.26, 9.16], "O62": [2.53, 8.71, 4.38], "O63": [4.92, 3.28, 7.44], "O64": [4.73, 1.23, 2.62], "O66": [10.12, 7.68, 7.14], "O69": [10.68, 11.46, 6.76], "O71": [3.53, 8.62, 7.86], "O72": [2.04, 6.28, 9.11], "O73": [3.27, 11.2, 4.21], "O75": [7.46, 9.43, 9.05], "Ta77": [8.09, 4.69, 2.36], "Ta79": [9.37, 9.86, 2.37], "Ta81": [6.83, 10.19, 7.39], "Ta83": [8.34, 7.58, 6.48], "Ta85": [1.73, 10.26, 4.88], "Ta88": [2.53, 7.0, 3.37], "Ta93": [0.92, 5.12, 5.58], "Ta94": [3.23, 6.8, 7.81], "Ta95": [0.1, 5.65, 9.25], "Ta98": [10.65, 9.58, 7.09], "Ta101": [10.78, 8.58, 10.63], "Ta102": [10.58, 7.14, 3.53], "Ta103": [6.3, 4.56, 7.41], "Si105": [5.41, 5.4, 4.1]}}, {"charge": "−3", "unpaired_electrons": 0, "carriers": "on or beside the defect", "formation_energy_in_r2scan_ev": 11.98, "correction_included_in_hse06_ev": 0.91, "bonds_of_the_added_Si": "O at 1.64, O at 1.67, O at 1.68, Ta at 2.76 Å", "other_minima": [{"uncorrected_energy_over_this_in_hse06_ev": 0.17, "unpaired_electrons": 0, "carriers": "some trapped elsewhere in the film"}, {"uncorrected_energy_over_this_in_hse06_ev": 0.61, "unpaired_electrons": 2, "carriers": "some trapped elsewhere in the film"}, {"uncorrected_energy_over_this_in_hse06_ev": 0.96, "unpaired_electrons": 0, "carriers": "some spread over the cell"}], "unpaired_electrons_tried_in_either_method": [0, 2], "starts": {"HSE06": 4, "r²SCAN": 42}, "largest_force_ev_per_angstrom": 0.025, "relaxed_positions_of_atoms_that_moved_over_0.15_angstrom": {"O1": [7.63, 5.9, 1.25], "O3": [10.81, 1.36, 3.87], "O4": [6.53, 8.42, 6.4], "O5": [8.55, 11.3, 3.49], "O6": [0.0, 5.45, 7.48], "O7": [11.25, 6.07, 4.79], "O8": [5.77, 2.65, 10.21], "O9": [7.51, 5.97, 6.79], "O10": [4.7, 5.84, 7.69], "O11": [0.23, 3.9, 9.87], "O12": [8.55, 3.97, -0.09], "O13": [8.62, 9.66, 6.24], "O14": [4.36, 3.89, 3.27], "O15": [9.77, 8.66, 3.94], "O16": [6.94, 3.51, 1.91], "O17": [3.49, 3.02, 0.59], "O18": [0.0, 7.38, 10.39], "O19": [7.85, 8.95, 1.78], "O21": [2.48, 10.32, 9.63], "O22": [5.69, 10.76, 3.15], "O24": [2.36, 10.71, 6.68], "O25": [1.77, 5.29, 3.96], "O27": [5.32, 10.33, 8.3], "O28": [0.19, 9.46, 5.88], "O29": [8.74, 3.51, 3.68], "O30": [5.93, 9.84, 0.23], "O32": [11.23, 0.7, 9.75], "O33": [4.41, 6.3, 4.21], "O34": [8.06, 6.54, 4.23], "O35": [10.66, 11.26, 2.04], "O36": [6.95, 1.43, 4.21], "O37": [3.44, 10.23, 1.49], "O38": [1.78, 2.53, 3.33], "O39": [4.33, 0.45, 0.0], "O41": [7.61, 3.14, 7.52], "O42": [2.21, 0.8, 1.75], "O43": [-0.01, 3.47, 5.59], "O44": [5.78, 11.08, 5.89], "O46": [8.76, 1.59, 9.83], "O47": [9.26, 10.45, 0.34], "O48": [9.09, 7.79, 10.42], "O49": [10.6, 8.49, 1.64], "O50": [3.23, 6.88, 1.75], "O51": [7.93, 0.24, 7.5], "O52": [9.85, 5.75, 2.44], "O53": [6.71, 7.41, 10.17], "O55": [2.08, 6.59, 6.3], "O56": [0.77, 7.39, 2.88], "O57": [8.99, 1.66, 1.67], "O58": [0.57, 10.17, 0.39], "O59": [5.72, 4.42, 5.54], "O60": [0.88, 10.71, 3.28], "O61": [9.86, 5.58, 9.35], "O62": [2.59, 8.63, 4.37], "O63": [4.8, 3.18, 7.86], "O64": [4.69, 1.2, 2.62], "O65": [1.01, 0.64, 4.98], "O66": [9.8, 7.57, 6.68], "O67": [11.59, 1.68, 1.29], "O68": [6.82, 0.67, 0.88], "O69": [10.62, 11.36, 6.71], "O70": [6.85, 5.15, 9.09], "O71": [3.42, 8.56, 7.92], "O72": [1.92, 6.21, 9.12], "O73": [3.34, 11.19, 4.39], "O75": [7.72, 9.66, 8.88], "Ta76": [7.42, 9.02, 10.63], "Ta77": [7.91, 5.03, 2.88], "Ta78": [7.5, 2.49, 0.5], "Ta79": [9.29, 9.86, 2.5], "Ta80": [8.79, 1.79, 7.85], "Ta81": [6.89, 10.15, 7.2], "Ta83": [8.1, 7.44, 5.88], "Ta84": [3.4, 2.55, 2.4], "Ta85": [1.78, 10.22, 4.85], "Ta86": [8.11, 5.88, 10.25], "Ta87": [5.28, 0.32, 4.41], "Ta88": [2.72, 6.91, 3.4], "Ta89": [10.26, 0.67, 0.44], "Ta93": [0.85, 5.14, 5.58], "Ta94": [3.09, 6.77, 7.81], "Ta95": [-0.04, 5.67, 9.26], "Ta96": [8.75, 1.57, 3.83], "Ta98": [10.49, 9.45, 6.84], "Ta99": [3.97, 2.16, 9.81], "Ta100": [5.23, 11.15, 1.38], "Ta103": [6.16, 4.6, 7.38], "Ta104": [2.18, 11.12, 0.47], "Si105": [5.39, 5.0, 4.0]}}]}